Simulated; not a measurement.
{"material": "amorphous Ta₈₄Zr₁₆ oxide", "nominal_atomic_percent": {"O": 70.76, "Ta": 24.56, "Zr": 4.68}, "how_its_cells_were_made": "The learned potential PET-MAD-S 1.6 cooled 6 melts of about 98 atoms (starting temperature 4200 to 4500 K) at 92 to 99 K/ps, with its pressure corrected to DFT's, to 45% of their starting temperature, and then to 300 K in a few ps. VASP, in r²SCAN+rVV10 without spin, then relaxed each glass's atoms and volume at 0 K. Springs kept the hot anions from pairing. So fast a quench leaves more disorder than a real glass has, and the composition may really crystallise or unmix.", "cell": "Number 5 of 6. One cell's values scatter about the glass's.", "atoms_in_the_cell": {"O": 68, "Ta": 24, "Zr": 4}, "structure": {"method": "A learned potential's quench, last relaxed in r²SCAN+rVV10 by our DFT code.", "cubic_cell_side_angstrom": 10.882, "positions_angstrom": {"O": [[7.88, 1.54, 2.85], [1.47, 1.73, 0.4], [6.23, 8.75, 8.74], [8.25, 5.37, 1.16], [6.43, 9.91, 0.94], [6.12, 1.55, 8.36], [9.99, 5.15, 6.46], [7.6, 7.74, 2.97], [2.21, 1.07, 7.88], [1.23, 10.88, 5.3], [1.67, 10.59, 2.03], [7.27, 6.22, 8.33], [4.08, 8.15, 9.73], [1.3, 2.68, 5.82], [1.99, 7.64, 1.76], [2.25, 8.84, 8.02], [6.8, 7.11, 10.84], [2.92, 5.58, 9.89], [8.54, 0.36, 7.37], [9.52, 3.08, 1.7], [5.75, 7.64, 6.38], [9.57, 5.17, 9.52], [8.26, 3.51, 7.77], [4.17, 6.28, 7.76], [4.27, 0.02, 2.11], [2.18, 9.14, 4.03], [0.01, 3.65, 3.78], [10.73, 9.82, 10.28], [6.91, 10.31, 3.91], [9.41, 6.14, 3.65], [0.93, 7.47, 10.41], [10.76, 1.22, 3.0], [10.55, 9.12, 2.19], [5.0, 8.74, 4.02], [4.02, 4.07, 4.3], [1.12, 4.41, 8.31], [4.21, 1.79, 6.22], [0.8, 4.79, 0.9], [8.47, 1.9, 10.21], [7.32, 9.47, 6.15], [3.47, 5.28, 1.58], [3.87, 2.5, 1.03], [8.4, 7.33, 5.8], [2.52, 9.86, 10.8], [4.44, 10.27, 7.52], [6.85, 4.07, 10.19], [10.42, 2.21, 8.03], [2.29, 3.24, 2.94], [5.68, 4.32, 6.2], [3.25, 8.0, 6.05], [6.27, 1.6, 0.89], [6.23, 6.27, 4.28], [0.99, 5.76, 4.66], [9.48, 10.33, 4.42], [6.14, 4.34, 2.11], [4.58, 7.98, 1.46], [0.08, 8.44, 4.77], [0.46, 7.46, 6.9], [4.06, 0.73, 9.99], [0.25, 10.13, 7.32], [2.81, 4.84, 6.24], [5.25, 2.08, 3.38], [3.84, 3.16, 8.51], [9.55, 1.76, 5.4], [3.5, 6.52, 3.91], [9.12, 8.21, 8.48], [8.02, 4.07, 3.94], [6.94, 1.73, 5.54]], "Ta": [[5.38, 2.74, 5.24], [10.25, 6.69, 5.23], [3.48, 8.11, 3.09], [7.65, 5.74, 2.97], [3.0, 4.74, 8.19], [4.22, 1.19, 8.19], [0.7, 1.14, 6.89], [6.13, 0.42, 2.32], [4.32, 3.72, 2.31], [0.95, 9.14, 0.74], [0.35, 10.3, 3.52], [9.26, 2.63, 3.74], [7.77, 5.62, 10.09], [3.01, 0.66, 0.73], [1.55, 8.91, 6.05], [6.74, 8.31, 4.56], [1.81, 4.06, 4.66], [7.97, 1.81, 8.44], [5.6, 8.5, 10.86], [8.14, 0.22, 5.45], [2.04, 6.06, 0.56], [4.21, 8.39, 7.83], [10.13, 4.17, 8.0], [7.54, 7.93, 7.57]], "Zr": [[7.65, 2.96, 0.92], [0.63, 2.9, 1.74], [4.6, 5.95, 5.64], [0.22, 8.58, 8.74]]}}, "density": {"method": "The volume that VASP's r²SCAN+rVV10 gave after the learned potential's quench.", "known_error": "It was 4% from the measured density (root mean square) in 45 oxide glasses and dense films.", "g_per_cm3": 7.47}, "thermal_conductivity": {"method": "Calculated by the harmonic theory of Allen and Feldman, in r²SCAN+rVV10 without spin, by our plane-wave PAW DFT code. That relaxed the cell's atoms again at its volume, to 0.003 eV/Å, and found its force constants by perturbation theory, at 500 eV and Γ. They were interpolated to 4×4×4 wavevectors, with the long-ranged forces of the Born charges. A mode's diffusivity sums its couplings to the others by the heat flux, and we gave that sum's delta function a Gaussian's standard deviation of 1.2 meV, which is four spacings of the lower half of the modes. The modes have Bose–Einstein statistics, and the structure is frozen at every temperature. Anharmonicity, the long free paths of sound waves, any electrons' heat and a film's interfaces are left out.", "known_error": "It usually reads low, and it failed its check on films. For about 55 bulk oxide glasses at room temperature, it gave a median 0.8 of the measured value, and 0.65 to 1.1 for eight in ten. About a quarter of those were measured as diffusivities, which we multiplied by our own heat capacities. For 19 oxide and nitride films the median was 0.8 too, but that range was 0.5 to 1.6, and it predicted the changes between one laboratory's films no better than assuming none. In–Zn and In–Ga–Zn oxides read 0.45 to 0.75, and no oxide of Hf or Zr could be checked. Other temperatures are nearly unchecked, and the cold values can be much lower still, as Si₃N₄'s was at 100 K.", "at_300_k_w_per_m_k": 0.752, "along_x_y_and_z_at_300_k_w_per_m_k": [0.782, 0.769, 0.704], "by_temperature_w_per_m_k": {"100 K": 0.381, "150 K": 0.519, "200 K": 0.621, "250 K": 0.696, "300 K": 0.752, "400 K": 0.824, "500 K": 0.867, "600 K": 0.893}}, "dielectric_response": {"method": "Perturbation theory in r²SCAN+rVV10 by our DFT code, on a shifted 2×2×2 mesh, with the ions' part from the harmonic modes at Γ. One soft mode can dominate that part in a cell.", "known_error": "These weren't themselves checked against measurements. In 356 oxide cells both constants were a median 2% above those of a method in VASP, whose static constant erred by about 25% against measured oxides. That one was 1.6 to 1.8 times too high for five of nine films with much La or Zr, and only 0.4 to 0.6 of the four highest measured constants, those of Nb₂O₅, SrTa₂O₆, LaLuO₃ and a bismuth borate.", "electronic_dielectric_constant": 4.48, "static_dielectric_constant": 23.0, "mean_born_charges_e": {"O": -2.54, "Ta": 6.29, "Zr": 5.48}}, "run_times": ["r²SCAN+rVV10 relaxation, perturbation theory with a field and Allen–Feldman sums in our DFT code (96 atoms): 479 s on 16 vCPUs (AMD EPYC)."]}